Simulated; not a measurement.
{"formula": "ScPd5Ge", "space_group": "P4/mmm", "property": "Bader charges", "method": {"name": "r²SCAN, with Bader's analysis of the density", "program": "our DFT code", "known_error": "In our tests on over 100 crystals, our DFT code's and VASP's mean charges of an element differed by 0.01 e in the median, and by about 0.3 e at most, in perchlorates, where our DFT code's match a calculation with all the electrons."}, "notes": ["Sites are numbered by element in the order of the structure's list, and are given only where an element's atoms differ by 0.05 e or more.", "A Bader charge is not an oxidation state: in a salt it's usually smaller, and in an alloy it also counts how the atoms share the space.", "Our own script averages the atoms' charges, and gives any maximum of the density on a bond between two like atoms of a non-metal or metalloid to those atoms.", "Electrons between the atoms, as in an electride, count as an atom's unless the density has a maximum there."], "structure": {"cell": {"a": 3.981, "c": 7.032}, "sites": [["Sc", "1a", 0, 0, 0], ["Pd", "1c", 0.5, 0.5, 0], ["Pd", "4i", 0, 0.5, 0.2861], ["Ge", "1d", 0.5, 0.5, 0.5]], "relaxed_in": "r²SCAN", "starting_structure": "a calculated one from the Alexandria database"}, "values": {"mean_charges_e": {"Sc": 1.67, "Pd": -0.43, "Ge": 0.5}, "charges_of_unlike_sites_e": {"Pd1": -0.55, "Pd2": -0.41}, "mean_basin_volumes_Å3": {"Sc": 9.9, "Pd": 17.8, "Ge": 12.7}}, "ground_state": {"method": "r²SCAN", "program": "our DFT code", "energy_above_hull_meV_per_atom": 0, "magnetic_order": "none"}, "run_times": {"this_property": ["Our DFT code, r²SCAN single point with Bader charges (7 atoms, 810 k-points): 21 s on 4 vCPUs (AMD EPYC)."]}}